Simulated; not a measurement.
{"formula": "Ga2AlCrS6", "space_group": "C2/c", "property": "lattice thermal conductivity", "of": {"temperature_K": 300}, "method": {"name": "the phonons' Boltzmann equation with three-phonon, four-phonon and isotope scattering but none by spins, and wave-like tunnelling between branches, on forces from r²SCAN", "program": "The DFT code, phono3py 4.13 and FourPhonon 1.3, with our own scripts for the force constants", "known_error": "In our test of r²SCAN near 300 K on 44 crystals that are bonded in three dimensions, it lay typically 13% above single crystals' measured values and 50% above polycrystals', and one in ten was off by a factor of 2. None of those was a metal or a magnet, or held hydrogen."}, "notes": ["The crystal is taken as perfectly ordered, and any mixing of its elements on one kind of site, as in a solid solution, would usually lower the conductivity, and greatly if their masses differ widely.", "The conductivity is a mean over directions, for the perfect lattice as it is at 0 K, whether or not that survives to this temperature.", "The force constants were fitted to the forces in 36 randomly displaced supercells, with Born charges found by perturbation theory with PBEsol+U, on the crystal as relaxed in that, with a U of 2.8 eV on Cr.", "The forces are those of the antiferromagnetic state that was calculated, at 0 K. Heat that the spins carry is left out, and so is their scattering of phonons. That scattering would lower the lattice's part, above all where the spins are disordered. In our test at 300 K, MnF₂, MnO and MnTe, and NiO and Fe₂O₃ with a U, came out at 0.7 to 1.4 times their measured conductivities, but Cr₂O₃ at 3.4 times.", "The strongest bonds set the cubic forces' share, which says little of a loosely held atom.", "The carriers' medians are weighted by the heat that each mode carries, and that of the free path needn't be the product of the other two. These medians follow whichever modes still carry the heat, so more scattering can raise them.", "Branches are counted from the lowest at each wavevector.", "The phonons' mesh has 350 wavevectors, and a listed mode's share of the heat is that of all its equivalent wavevectors together. The modes nearest Γ also stand for the longer waves that the mesh misses, so their shares, and those of the lowest frequencies, depend on the mesh.", "Tunnelling between branches is in the conductivity, and is left out of the shares of the heat and of the medians.", "An element's sites are numbered in the order in which the structure lists them.", "The heat capacity and the diffusivity too are the vibrations' alone.", "Wavevectors q are in the reciprocal axes of the conventional cell.", "The remaining notes are on the crystal's structure and ground state.", "r²SCAN can choose the wrong magnetic order, or give one to a crystal that really has none."], "caution": "The crystal's structure or ground state is in some doubt; see the notes after the results.", "values": {"conductivity_W_per_m_K": 6.3, "conductivity_by_axis_W_per_m_K": {"a": 5.3, "b": 5.7, "c": 8.0}, "isotopically_pure_conductivity_W_per_m_K": 6.4, "conductivity_in_100_nm_grains_W_per_m_K": 2.9, "conductivity_by_axis_within_one_100_nm_grain_W_per_m_K": {"a": 2.4, "b": 2.5, "c": 3.8}, "frequency_below_which_heat_is_carried_in_100_nm_grains_cm-1": {"50%": 64, "90%": 164}, "percent_of_heat_by_the_lowest_three_branches_in_100_nm_grains": 72, "lattice_thermal_diffusivity_mm2_per_s": 3.3, "isochoric_heat_capacity_MJ_per_m3_K": 1.92, "heat_carriers": {"median_free_path_nm": 130, "median_speed_km_per_s": 3.7, "median_lifetime_ps": 33, "percent_of_heat_capacity_that_carries_half_the_heat": 0.28}, "frequency_below_which_heat_is_carried_cm-1": {"50%": 51, "90%": 103}, "percent_of_heat_by_frequency_cm-1": {"0 to 40": 33, "40 to 60": 34, "60 to 80": 20, "80 to 100": 3, "100 to 120": 2, "120 to 140": 2, "140 to 160": 2, "over 160": 5}, "percent_of_heat_by_branch": {"1": 23, "2": 38, "3": 27, "4": 0, "5": 1, "6": 1, "7 to 60": 11}, "modes_that_carry_the_most_heat": [{"branch": 3, "at": "q = (0, 1/5, 0)", "equivalent_wavevectors": 2, "frequency_cm-1": 40, "speed_km_per_s": 6.3, "lifetime_ps": 67, "percent_of_heat": 4.7}, {"branch": 3, "at": "q = (0, 0, 1/7)", "equivalent_wavevectors": 2, "frequency_cm-1": 51, "speed_km_per_s": 6.4, "lifetime_ps": 42, "percent_of_heat": 4.0}, {"branch": 2, "at": "q = (1/5, 1/5, 0)", "equivalent_wavevectors": 4, "frequency_cm-1": 31, "speed_km_per_s": 3.8, "lifetime_ps": 89, "percent_of_heat": 3.8}, {"branch": 3, "at": "q = (1/5, 0, −1/7)", "equivalent_wavevectors": 2, "frequency_cm-1": 59, "speed_km_per_s": 6.4, "lifetime_ps": 45, "percent_of_heat": 3.6}, {"branch": 3, "at": "q = (1/5, 0, 0)", "equivalent_wavevectors": 2, "frequency_cm-1": 36, "speed_km_per_s": 6.1, "lifetime_ps": 58, "percent_of_heat": 3.4}, {"branch": 2, "at": "q = (0, 1/5, 1/7)", "equivalent_wavevectors": 4, "frequency_cm-1": 40, "speed_km_per_s": 4.0, "lifetime_ps": 62, "percent_of_heat": 3.4}, {"branch": 2, "at": "q = (0, 1/5, 0)", "equivalent_wavevectors": 2, "frequency_cm-1": 26, "speed_km_per_s": 4.1, "lifetime_ps": 100, "percent_of_heat": 3.1}, {"branch": 2, "at": "q = (0, 0, 1/7)", "equivalent_wavevectors": 2, "frequency_cm-1": 31, "speed_km_per_s": 3.9, "lifetime_ps": 87, "percent_of_heat": 3.0}], "heat_capacity_weighted_anharmonic_linewidth_percent_of_frequency": 1.9, "cubic_forces_at_classical_thermal_displacements_percent_of_harmonic": 17, "four_phonon_percent_of_heat_carrying_phonons_scattering": 10, "tunnelling_percent_of_conductivity": 5}, "structure": {"cell": {"a": 11.611, "b": 10.672, "c": 6.2, "beta": 100.48}, "sites": [["Ga", "8f", 0.1836, 0.0939, 0.3001], ["Al", "4e", 0, 0.7604, 0.25], ["Cr", "4e", 0, 0.4113, 0.25], ["S", "8f", 0.1099, 0.413, 0.6221], ["S", "8f", 0.1199, 0.2649, 0.1018], ["S", "8f", 0.1282, 0.0893, 0.63]], "relaxed_in": "r²SCAN", "starting_structure": "a calculated one from the Alexandria database"}, "ground_state": {"method": "r²SCAN", "program": "dft", "energy_above_hull_meV_per_atom": 40, "magnetic_order": "antiferromagnetic"}, "notes_on_the_results": {"notes": ["The conductivity would be 15% higher without four-phonon scattering, and unchanged in the relaxation-time approximation.", "Our own correction for the longest sound waves, which phono3py's mesh samples poorly, gives 21% of the conductivity.", "The grains' walls are taken to scatter every phonon. The conductivity in grains includes 0.29 W/(m K) of tunnelling, which was calculated again with the walls' scattering added to the modes' widths. The values by axis within one grain include tunnelling.", "Tunnelling isn't calculated again for the mean values without four-phonon scattering and with one isotope of each element, but is held at 0.29 W/(m K).", "By the fitted force constants, the lowest optical mode at Γ is 90 cm⁻¹, with 58% of its kinetic energy on Ga and 32% on S (17% on S3 and 12% on S2); and the lowest mode of the waves that double the cell, at q = (1/2, 1/2, 0), is 64 cm⁻¹, with 39% of its kinetic energy on Ga, 39% on S (18% on S1 and 12% on S2) and 16% on Cr. A mode can be low because its atoms are heavy, so these shares needn't show which atom is held most loosely.", "A separate calculation of its harmonic spectrum, by frozen waves, found no imaginary mode at its own wavevectors.", "The remaining notes are on the crystal's structure and ground state.", "Without a U, the gap in r²SCAN of a compound with moments on an open d shell can be several times too narrow."]}, "run_times": {"this_property": ["Drawing of randomly displaced supercells: 2 s on 4 vCPUs (AMD EPYC).", "r²SCAN single point, 40 runs (spin-polarised): from 32 s (120 atoms, 3 k-points) to 3.7 min (200 atoms, 2×2×2 k-mesh) on 16 vCPUs (AMD EPYC), summing to 55 min.", "PBEsol+U single point, 2 runs (40 atoms, spin-polarised): 11 s (16 k-points) and 19 s (54 k-points) on 16 vCPUs (AMD EPYC).", "PBEsol+U relaxation (40 atoms, 16 k-points, spin-polarised, 6 steps): 19 s on 16 vCPUs (AMD EPYC).", "PBEsol+U single point with band energies, 3 runs (40 atoms, 54 k-points, spin-polarised): from 19 s (bands at 10 k-points) to 48 s (bands at 63 k-points) on 16 vCPUs (AMD EPYC), summing to 98 s.", "PBEsol+U DFPT permittivity and Born charges with their ground state (40 atoms, 45 k-points, further k-points of its own for the field's response, spin-polarised): 3.5 min on 16 vCPUs (AMD EPYC).", "phono3py and FourPhonon, phonon Boltzmann transport with three-phonon scattering and randomly sampled four-phonon processes, after a fit of force constants to given forces (20 atoms, 350 three-phonon q-points): 7.5 min on 16 vCPUs (AMD EPYC).", "Together these used 18 vCPU-hours."]}}